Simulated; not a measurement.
{"formula": "RbGaP4O12", "space_group": "C2/m", "property": "relaxed structure and formation energy", "method": {"name": "r²SCAN", "program": "dft", "known_error": "On oxides and halides in our tests, it missed measured formation enthalpies by 0.07 eV per atom and volumes by 1% on average. Its competing phases and elements may have used any of our builds. Put on one zero, their energies agreed within 0.13 meV per atom in nine of ten, but about one magnetic run in fifty ended in another state."}, "notes": ["A learned potential took the relaxation's first steps, and DFT finished it. No distortion of lower symmetry was looked for, except any that an order of spins or orbitals brings, so the crystal may be unstable against one.", "The hull is built from a list of measured and predicted phases of these elements, in the same method. Most of those were relaxed by a learned potential and then loosely by DFT, which in a few left the potential's cell as it was.", "A label such as P1 counts that element's sites, in the structure's order.", "The formation energy is relative to bcc Rb, α-Ga, black P (measured enthalpies usually start from red P or else from white P, which lies higher) and O₂ molecules.", "Our list of phases has no other structure of this formula, so none was compared.", "The gap in r²SCAN is typically 20 to 30% too narrow, by our tests."], "values": {"formation_energy_eV_per_atom": -2.343, "energy_above_hull_meV_per_atom": 0, "cohesive_energy_eV_per_atom": 5.19, "band_gap_eV": 5.71, "gap_is_direct": true, "least_direct_gap_eV": 5.71, "density_g_per_cm3": 2.95, "volume_Å3_per_atom": 14.75, "magnetic_order": "none", "dimensions_of_bonding": 3, "is_polar": false, "nearest_neighbours_Å": {"P–O": 1.47, "Ga–O": 1.92, "Rb–O": 2.91}, "neighbours": {"Rb": "10 O at 2.91 to 3.31 Å [2 more O at 3.85 Å]", "Ga": "6 O (2 at 1.92 and 4 at 1.98 Å) [GaO₆ octahedron]", "P1 and P2": "4 O at 1.47 to 1.61 Å", "O1, O2 and O4": "2 P at 1.58 to 1.61 Å (123 to 138° apart)", "O3": "1 P at 1.47 Å and 3 Rb (1 at 2.91, 1 at 3.03 and 1 at 3.31 Å)", "O5 and O7": "1 P at 1.50 to 1.51 Å, 1 Ga at 1.92 to 1.98 Å (P–O–Ga 135 to 136°) and 1 Rb at 3.01 to 3.26 Å", "O6": "1 P at 1.49 Å and 1 Ga at 1.98 Å (P–O–Ga 131°)"}, "shortest_distances_of_other_pairs_Å": {"Rb–P": 3.56, "Rb–Rb": 3.76}, "lowest_mixture_of_other_formulas": [{"formula": "GaP3O9", "space_group": "Cc", "share_of_atoms": 0.722, "formation_energy_eV_per_atom": -2.287, "structure_is_from": "the Materials Project"}, {"formula": "RbPO3", "space_group": "P2_1/c", "share_of_atoms": 0.278, "formation_energy_eV_per_atom": -2.446, "structure_is_from": "the Materials Project"}], "energy_above_that_mixture_meV_per_atom": -12}, "structure": {"cell": {"a": 16.925, "b": 12.461, "c": 5.151, "beta": 102.06}, "sites": [["Rb", "4i", 0.0961, 0, 0.7608], ["Ga", "4e", 0.25, 0.25, 0], ["P", "8j", 0.0787, 0.2288, 0.1591], ["P", "8j", 0.1936, 0.3808, 0.4678], ["O", "4g", 0, 0.2903, 0], ["O", "4i", 0.3354, 0, 0.6099], ["O", "8j", 0.0576, 0.1292, 0.281], ["O", "8j", 0.1109, 0.3191, 0.38], ["O", "8j", 0.1371, 0.2224, 0.9747], ["O", "8j", 0.2218, 0.3747, 0.7618], ["O", "8j", 0.2467, 0.1528, 0.6948]], "relaxed_in": "r²SCAN", "before_relaxation": {"source": "a guess, made by putting other elements into another crystal's structure, and relaxing or resizing it with learned potentials", "space_group": "C2/m", "cell": {"a": 16.883, "b": 12.436, "c": 5.189, "beta": 101.46}, "sites": [["Rb", "4i", 0.0941, 0, 0.7644], ["Ga", "4e", 0.25, 0.25, 0], ["P", "8j", 0.0784, 0.2274, 0.1596], ["P", "8j", 0.1926, 0.3806, 0.4641], ["O", "4g", 0, 0.2887, 0], ["O", "4i", 0.3384, 0, 0.6063], ["O", "8j", 0.0572, 0.1269, 0.2781], ["O", "8j", 0.1104, 0.3169, 0.3807], ["O", "8j", 0.1374, 0.2216, 0.9761], ["O", "8j", 0.2221, 0.3727, 0.754], ["O", "8j", 0.248, 0.1495, 0.7039]]}}, "notes_on_the_results": {"notes": ["Its formula gives only the ratio of its atoms. Judged by their distances, some form P8O24 groups.", "Through its 6 O, Ga shares corners with 6 P. Through its 4 O, P1 shares corners with 1 Ga and 2 P (P–O–P 123 to 134°). Through its 4 O, P2 shares corners with 2 Ga and 2 P (P–O–P 134 to 138°). That count leaves out Rb.", "The relaxed crystal is itself among the listed phases, one built by analogy with a form of KGaP₄O₁₂.", "No moments survive from a start with parallel spins.", "The band gap is direct, at Γ."]}, "run_times": {"relaxation_and_ground_state": ["The learned potential PET-MAD, first guess at the structure, which DFT may not use (36 atoms): 12 s on 4 vCPUs (AMD EPYC).", "r²SCAN single point, 2 runs (36 atoms): 20 s (24 k-points, spin-polarised) and 20 s (81 k-points) on 16 vCPUs (Intel Xeon).", "r²SCAN relaxation (36 atoms, 24 k-points, 5 steps): 18 s on 16 vCPUs (Intel Xeon).", "r²SCAN single point with band energies, 2 runs (36 atoms, 24 k-points): 13 s (bands at 13 k-points) and 33 s (bands at 52 k-points) on 16 vCPUs (Intel Xeon).", "Together these used 29 vCPU-minutes."]}}